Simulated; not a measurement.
{"formula": "Sr3SnSe4", "space_group": "Pmm2", "property": "Raman spectrum", "method": {"name": "harmonic modes at Γ, from force constants by displacements in r²SCAN+rVV10, and Born charges and Raman tensors by perturbation theory in r²SCAN, with Placzek's formula for a powder's areas at 532 nm and 300 K, off resonance", "program": "The DFT code, with our own scripts for the modes, their symmetries and their areas", "known_error": "In our tests on 40 insulators, half of 110 measured Raman lines were met within 1.4%, and nine in ten within 7%; the line of largest area was the one that is measured strongest in 8 of 10 crystals (whose spectra we took from memory), and no efficiency was set against a measured one."}, "notes": ["Strongest means of largest area. Widths aren't calculated, and a narrow line may stand taller.", "Only a few kinds of bond are examined in naming a mode's motion, so it may also stretch others.", "The values leave out spin–orbit coupling."], "caution": "Some of these results are doubtful; see the notes after them.", "structure": {"cell": {"a": 4.365, "b": 12.399, "c": 4.412}, "sites": [["Sr", "1a", 0, 0, 0], ["Sr", "2h", 0.5, 0.2528, 0.4968], ["Sn", "1b", 0, 0.5, 0.014], ["Se", "1c", 0.5, 0, 0.4998], ["Se", "1d", 0.5, 0.5, 0.4311], ["Se", "2g", 0, 0.2526, 0.9985]], "relaxed_in": "r²SCAN+rVV10", "starting_structure": "a calculated one from the Open Quantum Materials Database"}, "values": {"lines_allowed_by_symmetry": 21, "strongest_line_cm-1": 64, "strongest_line_percent_of_area": 51, "strongest_line_efficiency_1e-9_per_cm_per_sr": 49000, "total_efficiency_1e-9_per_cm_per_sr": 96000, "lines": [{"frequency_cm-1": 40, "symmetry": "A1", "area_percent_of_strongest": null, "kinetic_energy_and_motion": "Se 50%, Sn 33%, Sr 17%"}, {"frequency_cm-1": 41, "symmetry": "B1", "area_percent_of_strongest": null, "kinetic_energy_and_motion": "Se 58%, Sn 25%, Sr 17%"}, {"frequency_cm-1": 44, "symmetry": "B2", "area_percent_of_strongest": null, "kinetic_energy_and_motion": "Sr 53%, Se 47%"}, {"frequency_cm-1": 45, "symmetry": "A2", "area_percent_of_strongest": null, "kinetic_energy_and_motion": "Sr 54%, Se 46%"}, {"frequency_cm-1": 61, "symmetry": "B1", "area_percent_of_strongest": 9, "kinetic_energy_and_motion": "Se 54%, Sr 45%"}, {"frequency_cm-1": 62, "symmetry": "A1", "area_percent_of_strongest": "<1", "kinetic_energy_and_motion": "Sr 52%, Se 47%"}, {"frequency_cm-1": 64, "symmetry": "B1", "area_percent_of_strongest": 100, "kinetic_energy_and_motion": "Sn 57%, Se 36%; stretches Sn–Se"}, {"frequency_cm-1": 68, "symmetry": "B2", "area_percent_of_strongest": 31, "kinetic_energy_and_motion": "Sn 66%, Se 33%; stretches Sn–Se"}, {"frequency_cm-1": 99, "symmetry": "B2", "area_percent_of_strongest": 10, "kinetic_energy_and_motion": "Se 52%, Sr 43%"}, {"frequency_cm-1": 107, "symmetry": "A1", "area_percent_of_strongest": 23, "kinetic_energy_and_motion": "Se 52%, Sn 30%, Sr 18%; stretches Sn–Se"}, {"frequency_cm-1": 117, "symmetry": "A1", "area_percent_of_strongest": 21, "kinetic_energy_and_motion": "Se 47%, Sr 35%, Sn 19%; stretches Sn–Se"}, {"frequency_cm-1": 124, "symmetry": "B2", "area_percent_of_strongest": 2, "kinetic_energy_and_motion": "Sr 61%, Se 39%"}, {"frequency_cm-1": 147, "symmetry": "B1", "area_percent_of_strongest": "<1", "kinetic_energy_and_motion": "Se 54%, Sr 46%"}, {"frequency_cm-1": 148, "symmetry": "A1", "area_percent_of_strongest": "<1", "kinetic_energy_and_motion": "Se 54%, Sr 46%"}, {"frequency_cm-1": 149, "symmetry": "A2", "area_percent_of_strongest": "<1", "kinetic_energy_and_motion": "Se 54%, Sr 46%"}, {"frequency_cm-1": 149, "symmetry": "B2", "area_percent_of_strongest": "<1", "kinetic_energy_and_motion": "Se 55%, Sr 45%"}, {"frequency_cm-1": 150, "symmetry": "B2", "area_percent_of_strongest": "<1", "kinetic_energy_and_motion": "Se 63%, Sr 33%"}, {"frequency_cm-1": 150, "symmetry": "B1", "area_percent_of_strongest": "<1", "kinetic_energy_and_motion": "Se 54%, Sr 46%"}, {"frequency_cm-1": 151, "symmetry": "A1", "area_percent_of_strongest": "<1", "kinetic_energy_and_motion": "Se 54%, Sr 46%"}, {"frequency_cm-1": 158, "symmetry": "A1", "area_percent_of_strongest": "<1", "kinetic_energy_and_motion": "Se 52%, Sr 48%"}, {"frequency_cm-1": 169, "symmetry": "B2", "area_percent_of_strongest": "<1", "kinetic_energy_and_motion": "Se 66%, Sr 27%"}], "optical_modes_by_where_symmetry_allows_them": {"Raman": "2A2", "Raman and infrared": "7A1 + 5B1 + 7B2"}, "mean_electronic_permittivity": 7.51}, "ground_state": {"method": "r²SCAN+rVV10", "program": "dft", "energy_above_hull_meV_per_atom": 20, "magnetic_order": "none"}, "notes_on_the_results": {"notes": ["Its lines under 50 cm⁻¹ aren't counted among the strongest, in the shares or in the efficiencies. They lie close to the laser's own line, and their areas go nearly as the inverse square of an unsure frequency. As calculated, and in percent of the strongest line above 50 cm⁻¹, those areas are 2 at 40, 3 at 41, under 1 at 44 and under 1 at 45 cm⁻¹.", "In the vibration at 64 cm⁻¹, with the largest move of an atom taken as 0.1 Å, the first-order changes of length include −0.15 to +0.15 Å for Sn–Se (2.86 to 3.37 Å long, and changing most at 2.86).", "For the three strongest lines above 50 cm⁻¹, the sites with at least 15% of the kinetic energy are: Sn (57%) and Se2 (32%) in the B1 line at 64 cm⁻¹; Sn (66%) and Se3 (17%) in the B2 line at 68 cm⁻¹; Se2 (33%), Sn (30%), Se3 (19%) and Sr2 (18%) in the A1 line at 107 cm⁻¹. An element's sites are numbered in the structure's order.", "With a least direct gap of only 0.91 eV in r²SCAN+rVV10, the Raman strengths are rough, and in our test a gap of 1.2 eV gave ZnO the wrong strongest line. They grow fast as a gap narrows, so any error in the gap shows in them, and a laser of 2.33 eV that is near the real gap, or above it, gives other strengths, by resonance.", "Polar modes are given at their transverse frequencies, with only the Raman area that is scattered within about 15 cm⁻¹ of those. Their longitudinal and oblique waves scatter at other frequencies, up to 200 cm⁻¹, and are left out of the lines, the total and the shares.", "A separate calculation of its harmonic spectrum, by frozen waves, found no imaginary mode at its own wavevectors.", "The remaining notes are on the crystal's structure and ground state.", "At its size, the gap in r²SCAN+rVV10 is typically 20 to 40% too narrow, by our tests, and can be under half the real one."]}, "run_times": {"this_property": ["r²SCAN+rVV10 finite-difference Γ-point phonons with their ground state (8 atoms, 100 k-points): 75 s on 16 vCPUs (AMD EPYC).", "r²SCAN DFPT permittivity and Born charges with their ground state (8 atoms, 100 k-points, 243-point k-mesh for the density and further k-points of its own for the field's response): 90 s on 16 vCPUs (AMD EPYC).", "r²SCAN DFPT Raman tensors and χ⁽²⁾ with their ground state (8 atoms, 60 k-points, 400-point k-mesh for the density and further k-points of its own for the field's response): 9.4 min on 16 vCPUs (AMD EPYC).", "Together these used 3.3 vCPU-hours."]}}